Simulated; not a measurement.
{"formula": "Ba2CuAu3Sb4", "space_group": "P-4m2", "property": "electric field gradients and quadrupole couplings", "method": {"name": "r²SCAN+rVV10", "program": "dft", "known_error": "These runs use's own PAW data, which differ from the ground state's."}, "notes": ["The gradients are for atoms at rest. Vzz is the tensor's principal value of largest size. A coupling is the size of eQVzz/h, for the isotope's tabulated quadrupole moment Q (Stone, IAEA, INDC(NDS)-0833, 2021). A site's number counts its element's sites in the structure's order.", "Spin–orbit coupling is left out, which can move the gradients at and beside Au and Sb. In our tests it moved some heavy elements' by next to nothing, and Bi's in Bi₂Se₃ by over half."], "caution": "Some of these results are doubtful; see the notes after them.", "structure": {"cell": {"a": 4.816, "c": 11.097}, "sites": [["Ba", "2g", 0, 0.5, 0.2391], ["Cu", "1a", 0, 0, 0], ["Au", "1b", 0.5, 0.5, 0], ["Au", "2g", 0, 0.5, 0.6341], ["Sb", "1c", 0.5, 0.5, 0.5], ["Sb", "1d", 0, 0, 0.5], ["Sb", "2g", 0, 0.5, 0.8779]], "relaxed_in": "r²SCAN+rVV10", "starting_structure": "a calculated one from the Alexandria database"}, "values": {"sites": {"Ba": {"Vzz_1e21_V_per_m2": 2.26, "asymmetry": 0.29, "isotope": "137Ba", "quadrupole_coupling_size_MHz": 12.9, "highest_NQR_line_MHz": 6.55}, "Cu": {"Vzz_1e21_V_per_m2": -0.7, "asymmetry": 0.0, "isotope": "63Cu", "quadrupole_coupling_size_MHz": 3.72, "highest_NQR_line_MHz": 1.86}, "Au1": {"Vzz_1e21_V_per_m2": -4.28, "asymmetry": 0.0, "Vzz_axis": "along c", "isotope": "197Au", "quadrupole_coupling_size_MHz": 56.6, "highest_NQR_line_MHz": 28.3}, "Au2": {"Vzz_1e21_V_per_m2": -10.1, "asymmetry": 0.01, "Vzz_axis": "along c (towards a neighbouring Sb)", "isotope": "197Au", "quadrupole_coupling_size_MHz": 133, "highest_NQR_line_MHz": 66.6}, "Sb1": {"Vzz_1e21_V_per_m2": -24.7, "asymmetry": 0.0, "isotope": "121Sb", "quadrupole_coupling_size_MHz": 324, "highest_NQR_line_MHz": 97.2}, "Sb2": {"Vzz_1e21_V_per_m2": -24.9, "asymmetry": 0.0, "isotope": "121Sb", "quadrupole_coupling_size_MHz": 327, "highest_NQR_line_MHz": 98.0}, "Sb3": {"Vzz_1e21_V_per_m2": -9.86, "asymmetry": 0.28, "isotope": "121Sb", "quadrupole_coupling_size_MHz": 129, "highest_NQR_line_MHz": 38.3}}}, "ground_state": {"method": "r²SCAN+rVV10", "program": "dft", "energy_above_hull_meV_per_atom": 28, "magnetic_order": "none"}, "notes_on_the_results": {"notes": ["By Löwdin's projections in the DFT code, Au1's d orbitals hold 9.68 electrons, and dxy + dx²−y² − (dxz + dyz)/2 − dz² is +0.01, with z along the axis of Vzz; Au2's d orbitals hold 9.64 electrons, and dxy + dx²−y² − (dxz + dyz)/2 − dz² is 0.00, with z along the axis of Vzz. These counts move charge from anions to cations, so they compare only between sites with like neighbours, and to about 0.03 electron. A positive imbalance makes Vzz more positive, but uneven p orbitals, which aren't counted, often outweigh it.", "The gradient at Au1 and Au2 is less sure than the known error says. Those of linear gold(I) were 11 to 38% too small, and those of square-planar gold(III) up to 1.9 mm/s off, most of all where the measured one is near zero.", "At Ba, Cu, Sb1, Sb2 and Sb3, a coarser mesh of k-points may change the gradient by up to a quarter, or by 0.04 × 10²¹ V/m² where it is small."]}, "run_times": {"this_property": ["r²SCAN+rVV10 single point with electric field gradients (10 atoms, 1,440 k-points): 3.9 min on 4 vCPUs (Intel Xeon).", "r²SCAN+rVV10 single point with electric field gradients on a coarser k-mesh as a check (10 atoms, 726 k-points): 3.1 min on 4 vCPUs (Intel Xeon).", "r²SCAN+rVV10 single point (10 atoms, 384 k-points): 67 s on 4 vCPUs (AMD EPYC).", "Together these used 32 vCPU-minutes."]}}